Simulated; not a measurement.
{"formula": "RbKSc2S4", "space_group": "P-6m2", "property": "spin–orbit splittings at the band edges", "method": {"name": "r²SCAN with spin–orbit coupling", "program": "dft", "known_error": "In our tests on 11 semiconductors with no atom heavier than tellurium, r²SCAN's split-off energies were typically 5% under the measured ones (in Carrier and Wei, arXiv:cond-mat/0403409), while its gaps are usually too narrow, and its spin splittings have had only one test against measurement (Sakano et al., arXiv:1205.3005)."}, "notes": ["The bands, and so the gap, were made self-consistent with spin–orbit coupling, with no atom moved.", "The remaining notes are on the crystal's structure and ground state.", "The gap in r²SCAN is typically 20 to 30% too narrow, by our tests."], "values": {"r²SCAN_gap_without_the_coupling_eV": 2.16, "r²SCAN_gap_with_the_coupling_eV": 2.13, "valence_top_at": "Γ", "conduction_bottom_at": "M", "valence_spin_splitting_meV": 0, "valence_spin_splitting_coefficient_α_eV_Å": "under 0.05", "conduction_spin_splitting_meV": 0, "conduction_spin_splitting_coefficient_α_eV_Å": "under 0.05"}, "structure": {"cell": {"a": 3.835, "c": 14.861}, "sites": [["Rb", "1a", 0, 0, 0], ["K", "1d", "1/3", "2/3", 0.5], ["Sc", "2i", "2/3", "1/3", 0.2556], ["S", "2g", 0, 0, 0.3497], ["S", "2h", "1/3", "2/3", 0.1617]], "relaxed_in": "r²SCAN", "starting_structure": "a calculated one from the Open Quantum Materials Database"}, "ground_state": {"method": "r²SCAN", "program": "dft", "energy_above_hull_meV_per_atom": 1, "magnetic_order": "none"}, "notes_on_the_results": {"notes": ["Without the coupling, neither edge is a threefold level that lies clear of the other bands, so no split-off energy is given.", "Spins at the valence edge: the band's two branches lie within 1 meV of each other. Near Γ they have no splitting that is linear in k, or one with a coefficient under 0.05 eV Å.", "Spins at the conduction edge: the band's two branches lie within 1 meV of each other. Near M they have no splitting that is linear in k, or one with a coefficient under 0.05 eV Å."]}, "run_times": {"this_property": ["r²SCAN+SOC single point with band energies (8 atoms, 72 k-points, with a search for the band edges over many further k-points): 26 s on 16 vCPUs (Intel Xeon)."]}}